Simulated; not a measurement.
{"what": "The passage of one Br atom through monolayer h-BN with a 21.8° tilt boundary of pentagons and heptagons, with N–N bonds.", "series": ["Non-metal atoms through monolayer h-BN with a 21.8° tilt boundary of pentagons and heptagons, with N–N bonds (the atom changes)", "Br atoms through openings in monolayer h-BN (the opening changes)"], "method": "Plane-wave PAW DFT in VASP 6.6.1, with Gaussian smearing of 0.01 eV, and a correction of the energy for the cell's dipole. Structures, and every value that names no other method, are from r²SCAN+rVV10 on Γ alone, at its own lattice constant. Structures, paths and vibrations are on quicker settings (450 eV, coarser grids and softer datasets), and the values under energies are single points at 500 eV. At each minimum and top the next lower total moment was tried too. So was the next higher, if the free guest and the empty sheet have that much, if moments were opposed, or if the gap for turning a spin was under 1.2 eV. Where a low-lying state had two or more unpaired electrons on separate atoms, one start with those opposed was tried as well. The values of HSE06+D3(BJ), rev-vdW-DF2, RPBE+D3(0) are single points at those structures, from r²SCAN+rVV10's lowest spin state and any of another total within 0.4 eV, and not their own minima or saddles. D3 is added by the library dftd3, with no three-body term. The periodic cell is neutral, with one guest, and the sheet free-standing, with no substrate or field. Spin is collinear, with no spin–orbit coupling. Energies are static, with no zero-point or thermal terms, except where they say so.", "search": "The learned potential PET-MAD-S 1.6 proposed the structures: it dropped the atom on up to ten spots of each face (or of one, where they're alike) and put it at 16 random places in the sheet, all within 2.3 Å of the defect's middle, and relaxed 10 ways through, of which 2 had their minima relaxed in DFT. The minima and tops given here were then relaxed in r²SCAN+rVV10, with every atom free and the cell fixed, by our own optimiser. A hop's images were roughly relaxed across it, each with a spring to its proposed place, and its saddle was then converged with no spring. A saddle's order was tested only in the guest's own vibrations. The atom was also dropped into the widest channel in r²SCAN+rVV10 itself, and straight over the potential's best landing if that lay within the sheet and no other drop had reached it. The path is the lowest over all those hops, which may be joined through copies by symmetry. Hops that looked far lower than the highest weren't climbed. No path was tried on which the atom stays behind in place of one of the sheet's, or carries one away, so a lower route may exist.", "lab_check": "This kind missed its only measured barrier: r²SCAN+rVV10 gives 4.2 eV for H through flat graphene, four times the 1.0 eV that one lab infers for it (Sun et al., arXiv:1912.09220), perhaps of another process. H's binding to graphene is within 3% of a value inferred from its lifetime on graphite, and Si's bond in graphene's vacancy within 4% of its imaged length. Six of seven observed sites or moments are right. The exception is H on h-BN, which is seen on B in a thin film, and here rests unbonded. Nothing is checked for the chalcogenides, or for a barrier at a defect.", "known_errors": "The search can miss a lower path or minimum. Two random cases that were searched again, harder and from another seed, gave the same within 1 meV, which is too few to say how often. The cell's size is still untested for atoms. The other functionals are at the main one's lattice constant, so part of their spread is strain. In graphene and h-BN, RPBE gains about 0.8 eV for each Å by which the sheet's bonds lengthen in all, which can be most of a low barrier, and rev-vdW-DF2 a third of that. ", "definitions": "A minimum counts if the guest has pulled none of the sheet's atoms from its place and lies within 3.1 Å of the defect's axis, or else only where no other was found. A landing is the lowest such one that an atom dropped from that side relaxed into, which can lie within the sheet, or any lower one on the paths at over 0.5 Å from the middle on that side, if the way from there has the same top. A barrier is the path's top over that landing, so it leaves out the energy to get away again afterwards. The binding energy is the free atom's and the empty sheet's, less that of the deepest minimum that counts, which needn't lie on the path. A height is over the sheet's middle plane, as that lies about the atom. ", "doubts": ["Some of these results are doubtful; see the notes after them."], "empty_sheet": {"cell": "B48N48", "lattice_constant_A": 2.498, "faces_are_alike": false, "widest_straight_channel_radius_to_the_nuclei_A": 1.57, "buckling_A": 2.19, "cell_moment_muB": 0, "gap_between_the_cells_levels_at_Γ_eV": {"r²SCAN+rVV10": 3.36, "HSE06+D3(BJ)": 4.17}, "about": "The cell holds two opposed boundaries, 9.7 Å apart. Its sides were relaxed beforehand in another program (our DFT code), and scaled to this lattice constant. The second boundary has the other element's like bonds, and the gap can be its."}, "free_atom_moment_muB": {"r²SCAN+rVV10": 1.0, "HSE06+D3(BJ)": 1.0, "rev-vdW-DF2": 1.0, "RPBE+D3(0)": 1.0}, "outcome": "In r²SCAN+rVV10 the top lies 6.0 eV over the free atom, so a landed atom leaves the sheet more easily than it passes, unless leaving has as high a barrier, which wasn't calculated.", "energies": {"barrier_from_above_eV": {"r²SCAN+rVV10": 6.84, "HSE06+D3(BJ)": 7.14, "rev-vdW-DF2": 6.45, "RPBE+D3(0)": 6.25}, "barrier_from_below_eV": {"r²SCAN+rVV10": 6.94, "HSE06+D3(BJ)": 7.26, "rev-vdW-DF2": 6.55, "RPBE+D3(0)": 6.4}, "binding_energy_eV": {"r²SCAN+rVV10": 0.95, "HSE06+D3(BJ)": 0.79, "rev-vdW-DF2": 1.01, "RPBE+D3(0)": 0.97}, "top_over_the_free_atom_eV": {"r²SCAN+rVV10": 5.99, "HSE06+D3(BJ)": 6.47, "rev-vdW-DF2": 5.54, "RPBE+D3(0)": 5.43}, "deepest_minimum_over_half_a_molecule_of_Br₂_eV": {"r²SCAN+rVV10": 0.21, "HSE06+D3(BJ)": 0.36, "rev-vdW-DF2": 0.22, "RPBE+D3(0)": 0.15}, "top_over_half_a_molecule_of_Br₂_eV": {"r²SCAN+rVV10": 7.14, "HSE06+D3(BJ)": 7.62, "rev-vdW-DF2": 6.77, "RPBE+D3(0)": 6.55}, "deepest_minimum_over_an_adatom_on_the_perfect_sheet_eV": {"r²SCAN+rVV10": -0.43, "HSE06+D3(BJ)": -0.37, "rev-vdW-DF2": -0.43, "RPBE+D3(0)": -0.49}, "top_over_an_adatom_on_the_perfect_sheet_eV": {"r²SCAN+rVV10": 6.51, "HSE06+D3(BJ)": 6.9, "rev-vdW-DF2": 6.12, "RPBE+D3(0)": 5.91}}, "agreement": {"barrier_from_above": "The 4 functionals span 0.89 eV (13% of r²SCAN+rVV10's value), and agree on the sign.", "binding_energy": "The 4 functionals span 0.22 eV (23% of r²SCAN+rVV10's value), and agree on the sign.", "top_over_the_free_atom": "The 4 functionals span 1.04 eV (17% of r²SCAN+rVV10's value), and agree on the sign."}, "the_guest's_vibrations_per_cm": {"about": "Harmonic, and negative where imaginary. The sheet is held still, so the top's lowest, which is taken as the one along the path, can be real. Those under about 100, or 200 for H, are within the noise.", "at_the_landing_from_above": [24, 49, 84], "at_the_top": [69, 247, 328]}, "what_zero_point_energy_would_add_to_the_barrier_eV": 0.02, "rates": {"about": "Passages a second of an atom at the upper landing, by harmonic transition-state theory with no tunnelling: the prefactor times exp(−barrier/kT). The prefactor has only the guest's own vibrations and zero-point energy, with the sheet held still and soft or imaginary modes taken as at least 50 cm⁻¹, so it's rough, by a factor of ten or more. It leaves out getting away on the far side, and the atom's leaving, pairing or etching the sheet by easier ways.", "at_25_C": {"log10_of_the_prefactor_per_s": 10.8, "log10_of_the_rate_per_s": {"r²SCAN+rVV10": -104.8, "HSE06+D3(BJ)": -109.9, "rev-vdW-DF2": -98.2, "RPBE+D3(0)": -94.8}, "spread_in_decades": 15.0}, "at_400_C": {"log10_of_the_prefactor_per_s": 10.9, "log10_of_the_rate_per_s": {"r²SCAN+rVV10": -40.3, "HSE06+D3(BJ)": -42.6, "rev-vdW-DF2": -37.4, "RPBE+D3(0)": -35.9}, "spread_in_decades": 6.7}}, "landing_from_above": {"height_A": 2.8, "nearest_neighbours_A": {"N": [2.83], "B": [2.98, 3.17]}, "moment_in_the_guest's_paw_sphere_muB": 0.32, "guest_bader_charge_e": -0.45, "largest_move_of_a_sheet_atom_A": 0.08, "cell_moment_muB": {"r²SCAN+rVV10": 1.0, "HSE06+D3(BJ)": 1.0, "rev-vdW-DF2": 1.0, "RPBE+D3(0)": 1.0}, "gap_between_the_cells_levels_at_Γ_eV": {"r²SCAN+rVV10": 0.71, "HSE06+D3(BJ)": 1.46}}, "landing_from_below": {"height_A": -2.64, "nearest_neighbours_A": {"B": [2.18]}, "moment_in_the_guest's_paw_sphere_muB": 0.11, "guest_bader_charge_e": -0.56, "largest_move_of_a_sheet_atom_A": 0.46, "cell_moment_muB": {"r²SCAN+rVV10": 1.0, "HSE06+D3(BJ)": 1.0, "rev-vdW-DF2": 1.0, "RPBE+D3(0)": 1.0}, "gap_between_the_cells_levels_at_Γ_eV": {"r²SCAN+rVV10": 0.96, "HSE06+D3(BJ)": 1.79}}, "top_of_the_path": {"height_A": -0.27, "nearest_neighbours_A": {"B": [1.95], "N": [1.98]}, "moment_in_the_guest's_paw_sphere_muB": 0.04, "guest_bader_charge_e": 0.17, "largest_move_of_a_sheet_atom_A": 1.88, "sheet_bonds_opened": ["N–N from 1.43 to 3.23 Å", "B–N from 1.48 to 3.20 Å"], "cell_moment_muB": {"r²SCAN+rVV10": 1.0, "HSE06+D3(BJ)": 1.0, "rev-vdW-DF2": 1.0, "RPBE+D3(0)": 1.0}, "gap_between_the_cells_levels_at_Γ_eV": {"r²SCAN+rVV10": 1.62, "HSE06+D3(BJ)": 2.5}, "energy_of_deforming_the_sheet_alone_eV": 9.55}, "path": {"about": "From above to below, in r²SCAN+rVV10 on the quicker settings. Energies count from the landing from above, and the images' include the smearing's entropy. Images are only roughly relaxed, on springs, and can lie a few per cent over a saddle. Of two humps in a hop that mirror each other only one was climbed.", "steps": [{"minimum_eV": 0.0, "height_A": 2.8, "nearest_neighbours_A": {"N": [2.83], "B": [2.98, 3.17]}}, {"hop": "climbed", "top_eV": 6.79, "images_height_A": [2.8, 2.61, 2.54, 2.9, 3.04, 3.01, 3.05, 2.45, 2.58, 2.54, 2.47, 2.24, 1.94, 1.78, 0.9, 0.48, -0.27, -0.75, -1.01, -1.32, -1.7, -2.14, -2.5], "images_eV": [0.0, 0.04, 0.09, 0.19, 0.33, 0.29, 0.28, 0.51, 0.44, 0.58, 0.73, 1.33, 3.53, 5.99, 6.61, 6.64, 6.79, 6.56, 6.28, 6.12, 4.49, 1.24, 0.33], "images_cell_moment_muB": [1.0, 1.0, 1.0, 1.0, 1.0, 1.0, 1.0, 1.0, 1.0, 1.0, 1.0, 1.0, 1.0, 1.0, 1.0, 1.0, 1.0, 1.0, 1.0, 1.0, 1.0, 1.0, 1.0], "its_dips_relaxed": [{"minimum_eV": 0.2, "height_A": 2.87, "nearest_neighbours_A": {"N": [2.85], "B": [3.12, 3.13]}}]}, {"minimum_eV": 0.33, "height_A": -2.5, "nearest_neighbours_A": {"B": [2.2]}}, {"hop": "not climbed, as it looked far lower than the highest"}, {"minimum_eV": -0.11, "height_A": -2.64, "nearest_neighbours_A": {"B": [2.18]}}], "crosses_this_far_from_the_axis_A": 0.3}, "structures": {"about": "Cartesian positions in Å, from r²SCAN+rVV10, of the guest and then of 30 of the sheet's atoms about its way.", "cell": [[13.247, 0.0, 0.0], [0.0, 19.329, 0.0], [0.0, 0.0, 14.0]], "empty": ["N -3.32 2.40 -0.70", "B -2.83 1.11 -0.95", "B -5.09 0.00 -0.81", "N -1.46 0.72 -0.90", "N 0.97 1.36 -0.64", "B -0.44 1.68 -0.65", "N 5.16 -0.72 -0.90", "B -0.01 4.13 -0.19", "N -0.94 3.06 -0.45", "B -2.35 3.40 -0.41", "N 1.41 3.85 -0.25", "B 1.87 2.52 -0.55", "B 3.79 -1.11 -0.94", "B -2.35 -3.40 -0.41", "N 3.30 2.40 -0.70", "N -0.94 -3.06 -0.45", "N 2.93 0.00 -1.08", "B 3.79 1.11 -0.95", "N 5.16 0.72 -0.90", "B -0.01 -4.13 -0.19", "N -1.46 -0.72 -0.90", "B -0.44 -1.68 -0.65", "N 0.97 -1.36 -0.64", "B 1.53 0.00 -0.81", "N 1.41 -3.85 -0.25", "B 1.87 -2.52 -0.54", "N 3.30 -2.40 -0.70", "N -3.32 -2.40 -0.70", "B -2.83 -1.11 -0.95", "N -3.70 0.00 -1.08"], "landing_from_above": ["Br -1.58 -0.73 2.00", "N -3.32 2.40 -0.74", "B -2.85 1.11 -0.99", "B -5.10 0.00 -0.81", "N -1.45 0.71 -0.96", "N 0.96 1.36 -0.63", "B -0.43 1.69 -0.65", "N 5.16 -0.72 -0.91", "B -0.01 4.13 -0.17", "N -0.94 3.05 -0.45", "B -2.35 3.40 -0.42", "N 1.40 3.85 -0.22", "B 1.88 2.52 -0.51", "B 3.79 -1.11 -0.97", "B -2.35 -3.39 -0.38", "N 3.30 2.39 -0.67", "N -0.94 -3.05 -0.44", "N 2.93 0.00 -1.08", "B 3.79 1.11 -0.92", "N 5.16 0.71 -0.88", "B -0.01 -4.13 -0.19", "N -1.46 -0.67 -0.83", "B -0.43 -1.68 -0.58", "N 0.97 -1.36 -0.66", "B 1.54 0.00 -0.80", "N 1.41 -3.85 -0.27", "B 1.88 -2.53 -0.57", "N 3.30 -2.40 -0.74", "N -3.33 -2.38 -0.67", "B -2.86 -1.09 -0.88", "N -3.70 0.00 -1.10"], "landing_from_below": ["Br -2.34 -1.53 -3.50", "N -3.33 2.33 -0.51", "B -2.88 1.07 -0.89", "B -5.08 0.00 -0.89", "N -1.47 0.66 -0.79", "N 0.96 1.35 -0.62", "B -0.44 1.66 -0.55", "N 5.16 -0.71 -0.95", "B -0.01 4.10 -0.08", "N -0.94 3.01 -0.29", "B -2.36 3.35 -0.23", "N 1.40 3.84 -0.19", "B 1.88 2.52 -0.52", "B 3.79 -1.10 -1.00", "B -2.37 -3.36 -0.42", "N 3.29 2.39 -0.71", "N -0.93 -3.03 -0.45", "N 2.92 0.01 -1.13", "B 3.79 1.11 -0.99", "N 5.16 0.72 -0.95", "B -0.01 -4.11 -0.19", "N -1.45 -0.68 -0.95", "B -0.42 -1.69 -0.67", "N 0.97 -1.36 -0.65", "B 1.54 0.00 -0.83", "N 1.41 -3.84 -0.26", "B 1.89 -2.52 -0.57", "N 3.30 -2.39 -0.75", "N -3.32 -2.36 -0.76", "B -2.84 -1.16 -1.40", "N -3.71 0.01 -1.26"], "top_of_the_path": ["Br -0.02 -0.34 -1.31", "N -3.22 2.30 -0.08", "B -2.65 1.06 -0.60", "B -4.95 0.01 -0.84", "N -1.23 0.95 -0.42", "N 1.03 1.58 0.26", "B -0.40 1.88 0.20", "N 5.07 -0.67 -0.89", "B 0.04 4.19 0.83", "N -0.91 3.14 0.60", "B -2.33 3.37 0.37", "N 1.47 3.91 0.84", "B 1.98 2.62 0.53", "B 3.66 -1.05 -1.05", "B -2.47 -3.62 -1.34", "N 3.37 2.35 0.31", "N -1.09 -3.56 -1.81", "N 2.85 0.09 -0.64", "B 3.79 1.10 -0.22", "N 5.15 0.70 -0.45", "B -0.07 -4.44 -1.28", "N -1.71 -1.35 -2.63", "B -0.63 -2.34 -2.40", "N 0.78 -1.97 -2.38", "B 1.52 0.46 -0.43", "N 1.36 -4.12 -1.33", "B 1.78 -2.78 -1.72", "N 3.19 -2.38 -1.36", "N -3.39 -2.48 -1.39", "B -2.85 -1.19 -1.76", "N -3.50 0.02 -1.17"]}, "notes_on_the_results": {"doubts": ["3 of the proposed minima didn't relax in DFT, and could be lower."]}, "run_times": ["r²SCAN+rVV10 relaxations of the perfect sheet's unit in VASP, at eight lattice constants (2 atoms): 412 s on 8 vCPUs (AMD EPYC).", "r²SCAN+rVV10 relaxation in VASP, with any trials of other spin states, 14 runs (96 to 97 atoms): 945 to 22,230 s each on 16 vCPUs (AMD EPYC, Intel Xeon).", "a search for resting places and paths, by the learned potential PET-MAD-S 1.6 (97 atoms): 1,826 s on 8 vCPUs (Intel Xeon).", "r²SCAN+rVV10 relaxation of one image across its path, in VASP, 57 runs (97 atoms): 954 to 6,087 s each on 16 vCPUs (AMD EPYC, Intel Xeon).", "r²SCAN+rVV10 search for a saddle in VASP, which didn't settle (97 atoms): 2,743 s on 16 vCPUs (AMD EPYC).", "r²SCAN+rVV10 search for a saddle in VASP, with the guest's vibrations and any trials of other spin states there, 4 runs (97 atoms): 2,433 to 5,603 s each on 16 vCPUs (AMD EPYC, Intel Xeon).", "single points in VASP, with any trials of other spin states, by r²SCAN+rVV10, rev-vdW-DF2, RPBE+D3(0), 4 runs (96 to 97 atoms): 620 to 2,233 s each on 16 vCPUs (AMD EPYC, Intel Xeon).", "single points in VASP, with any trials of other spin states, by r²SCAN+rVV10, HSE06+D3(BJ), 4 runs (96 to 97 atoms): 684 to 2,198 s each on 32 vCPUs (AMD EPYC, Intel Xeon).", "single points in VASP, with any trials of other spin states, by r²SCAN+rVV10 (96 atoms): 3,432 s on 16 vCPUs (AMD EPYC).", "the guest's vibrations by finite differences, in r²SCAN+rVV10, in VASP (97 atoms): 1,482 s on 16 vCPUs (AMD EPYC).", "single points in VASP, with any trials of other spin states, by r²SCAN+rVV10, rev-vdW-DF2, RPBE+D3(0), 2 runs (1 to 2 atoms): 241 to 412 s each on 8 vCPUs (AMD EPYC).", "single points in VASP, with any trials of other spin states, by r²SCAN+rVV10, HSE06+D3(BJ), 2 runs (1 to 2 atoms): 124 to 269 s each on 8 vCPUs (AMD EPYC).", "single points in VASP, with any trials of other spin states, by r²SCAN+rVV10 (1 atoms): 458 s on 8 vCPUs (AMD EPYC).", "r²SCAN+rVV10 relaxation in VASP, with any trials of other spin states (2 atoms): 178 s on 8 vCPUs (AMD EPYC)."]}